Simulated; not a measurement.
{"formula": "C10H8N6Se2Zn", "space_group": "Cmce", "property": "point defect", "of": {"defect": "P on N's site", "site": ["N", "16g", 0.1672, 0.0645, 0.1482]}, "method": {"name": "HSE06 supercell at one k-point, with the atoms held where r²SCAN+rVV10 left them after a search in PBEsol, and corrected for its size", "program": "VASP 6.6.1, with our DFT code for the band gap and the permittivities, and pydefect 0.10.1 for the correction"}, "notes": ["Charges from +2 to −2 were calculated, in a supercell of 108 atoms whose images lie 9.4 Å apart. There, at one mean-value k-point, away from Γ, VASP relaxed 14 defect structures with PBEsol, and then, with r²SCAN+rVV10, the best at each charge that the defect held. A relaxation stops, often at its first step in the second functional, once it is predicted to gain under 4 meV more in the first or 8 meV in the second, and that gain is counted. One that runs out of steps may have up to 50 meV left. The size correction (after Kumagai and Oba) uses a static permittivity of 3.9 to 5.6 by axis. Of two sites it is on the one that is lowest at a charge of 0, by 0.70 eV in PBEsol. Its other charges were started only there, and on another site its levels may differ.", "An electron that might trap itself beside it wasn't sought.", "The remaining notes are on the crystal's structure and ground state.", "The gap in r²SCAN+rVV10 is typically 20 to 30% too narrow, by our tests."], "caution": "Some of these results are doubtful; see the notes after them.", "values": {"stable_charges": null, "transition_levels": null}, "structure": {"cell": {"a": 9.405, "b": 15.651, "c": 8.78}, "sites": [["Zn", "4a", 0, 0, 0], ["C", "8e", 0.25, 0.0254, 0.25], ["C", "8e", 0.25, 0.1962, 0.25], ["C", "8f", 0, 0.1194, 0.7293], ["C", "16g", 0.1728, 0.15, 0.1445], ["N", "8f", 0, 0.1021, 0.86], ["N", "16g", 0.1672, 0.0645, 0.1482], ["H", "8e", 0.25, 0.2654, 0.25], ["H", "8e", 0.25, 0.4563, 0.25], ["H", "16g", 0.1129, 0.1814, 0.0553], ["Se", "8f", 0, 0.1435, 0.5339]], "relaxed_in": "r²SCAN+rVV10", "starting_structure": "a measured one from the Crystallography Open Database"}, "ground_state": {"method": "r²SCAN+rVV10", "program": "our DFT code", "energy_above_hull_meV_per_atom": 270, "magnetic_order": "none"}, "notes_on_the_results": {"notes": ["VASP then ran HSE06 on two of the defect's structures and on the perfect cell, with the atoms held. Those are the states that were stable in r²SCAN or might become so, and the hybrid hasn't tested any other charge. The valence-band top is the perfect cell's highest level, moved by r²SCAN's step from its k-point to the true top, and the gap of 3.0 eV is HSE06's by our DFT code.", "Its levels in HSE06 aren't settled, since the study in r²SCAN, with self-interaction taken out, traps a hole on it, and the hybrid binds it less than that study does, and by under 0.6 eV if at all, on a structure from that study.", "Counting from the valence-band top, the study from r²SCAN+rVV10's energies, in the same gap, has (+1/0) at 0.65 eV. That study's energy at a charge of +1 isn't plain r²SCAN's, whose self-interaction tends to spread a carrier. The trapped hole's energy is taken from its orbital, as calculated in the same structure without that carrier. Not all of that study's levels are settled.", "These further numbers aren't settled. By HSE06's own states, at +1 and 0, (+1/0) lies 0.10 eV above the valence-band top.", "The remaining notes are on the crystal's structure and ground state.", "Its volume ends 6% smaller and its cell's b ends 6% shorter than in the measured structure from which it began. The calculation leaves out thermal and zero-point expansion."], "on_the_method": {"known_error": "This sort of defect wasn't checked systematically, but donors' levels deeper than 0.1 eV were 0.3 eV from measured ones on average, and anion vacancies' 0.5 eV."}}, "run_times": {"this_property": ["Our DFT code, r²SCAN single point (54 atoms, 16 k-points): 18 s on 4 vCPUs (AMD EPYC).", "Our DFT code, r²SCAN single point (54 atoms, 72 k-points): 13 s on 16 vCPUs (AMD EPYC).", "Our DFT code, r²SCAN single point with band energies, 3 runs (54 atoms): from 12 s (36 k-points, bands at 4 k-points) to 19 s (16 k-points, bands at 59 k-points) on 16 vCPUs (AMD EPYC), summing to 48 s.", "Our DFT code, HSE06 single point with band energies (54 atoms, 3×3×3 k-mesh, bands at 4 k-points): 4.2 min on 32 vCPUs (AMD EPYC).", "Our DFT code, r²SCAN DFPT Γ-point phonons, permittivity and Born charges with their ground state (54 atoms, 3×3×3 k-mesh, further k-points of its own for the field's response): 2.5 min on 16 vCPUs (AMD EPYC).", "pydefect, finite-size charge corrections, 21 runs: 2 to 10 s each on 4 vCPUs, summing to 79 s.", "Its runs, timed or not, include those on the perfect crystal, and the semilocal search for the defect's structures."]}}